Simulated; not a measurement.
{"formula": "Tb2O2S", "space_group": "P-3m1", "property": "refractive index and optical absorption", "method": {"name": "r²SCAN by independent particles, moved to HSE06's gap, without excitons, local fields, phonons or spin–orbit coupling", "program": "our DFT code"}, "notes": ["The 4f electrons of Tb are held in the core, so every transition from or to them is missing, and the real crystal can absorb light below these onsets.", "The remaining notes are on the crystal's structure and ground state.", "Tb is calculated as trivalent, with its 4f electrons held in the core, so their moment and levels are left out. Its PAW file is pslibrary's, regenerated with an added f projector that was set by agreement with VASP.", "The gap in r²SCAN is usually too narrow, but the 4f levels that are left out, above all Pr's and Tb's, can really lie inside a wide gap, and make the real one narrower still."], "structure": {"cell": {"a": 3.812, "c": 6.618}, "sites": [["Tb", "2d", "1/3", "2/3", 0.2827], ["O", "2d", "1/3", "2/3", 0.6289], ["S", "1a", 0, 0, 0]], "relaxed_in": "r²SCAN", "starting_structure": "a calculated one from the Materials Project"}, "values": {"refractive_index_at_long_wavelengths": 2.17, "electronic_permittivity": 4.69, "refractive_index_at_589_nm": 2.22, "birefringence_at_long_wavelengths": 0.002, "birefringence_at_589_nm": 0.0, "abbe_number": 30, "onset_of_direct_absorption_at_1_per_μm_eV": 4.78, "onset_above_band_gap_eV": 0.72, "onset_of_direct_absorption_at_10_per_μm_eV": 5.44, "direct_absorption_at_589_nm_per_μm": 0, "efficiency_of_an_ideal_solar_cell_0.5_μm_thick_by_direct_absorption_percent": 0.0}, "ground_state": {"method": "r²SCAN", "program": "our DFT code", "energy_above_hull_meV_per_atom": 0, "magnetic_order_without_4f_moments": "none"}, "notes_on_the_results": {"notes": ["Every transition is moved up by 0.63 eV, which makes the least direct gap 4.37 eV, as in HSE06. The band gap in HSE06 is 4.06 eV, and without phonons nothing is absorbed between the two.", "The transition across r²SCAN's least direct gap, at Γ, is weak: its Kane energy 2|p|²/m is 0.03 eV, as a mean over polarisations (0.05 across c and 0.00 along c). That is summed over the 2 transitions within about 0.03 eV of the lowest. The first transition at that point whose mean Kane energy is 1 eV or more lies 1.21 eV higher.", "Direct absorption that is under 1 per μm, but can still matter in a thick piece, begins at the least direct gap of 4.37 eV.", "Some polarisation reaches 1 per μm at 4.69 eV, and at 4.87 eV all of them do, a spread of 0.18 eV. By axis, it is first reached at 4.87 eV across c and 4.69 eV along c.", "Up to 11 eV, the mean ε₂, smoothed, has a peak of 10 at 8.3 eV.", "The onsets share the error of HSE06's gap. In our tests on crystals other than halides to which it gave 4 to 6 eV, HSE06 missed 14 measured band gaps by 0.4 eV on average, nearly always too narrow, and 28 edges of absorption by as much, either way."], "on_the_method": {"known_error": "We have no test with 4f electrons held in the core, and in our tests on 54 other crystals with direct gaps over 1.2 eV, it missed the refractive index measured below the gap by 3% on average."}}, "run_times": {"this_property": ["Our DFT code, HSE06 single point with band energies (5 atoms, 75 k-points, bands at 3 k-points): 16 s on 16 vCPUs (AMD EPYC).", "Our DFT code, r²SCAN single point with independent-particle optics, 2 runs (5 atoms, 243 k-points): 3 s (1 k-point for the optics, 21 empty bands) and 32 s (28 empty bands) on 4 vCPUs (AMD EPYC).", "Together these used 6.6 vCPU-minutes."]}}